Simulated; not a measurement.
{"formula": "Sr3Ti2MoO9", "space_group": "C2/m", "property": "altermagnetism and spin splitting", "method": {"name": "r²SCAN+U (U = 1.4 eV on Ti and 2.7 eV on Mo)", "program": "dft", "known_error": "Its classing of a given order agreed with a second analysis for all 137 antiferromagnets in our tests, so it is as sure as the calculated order and structure."}, "notes": ["These values belong to the calculated collinear order, which may well not be the real one, and another order would have others.", "The remaining notes are on the crystal's structure and ground state.", "The gap in r²SCAN+U may be too narrow, but a U on Mo or W can also open a gap in a crystal that is really a metal.", "r²SCAN+U can choose the wrong magnetic order, or give one to a crystal that really has none.", "With a U, an order of the d orbitals can distort a crystal far more than it really does."], "structure": {"cell": {"a": 9.687, "b": 5.559, "c": 6.848, "beta": 90.68}, "sites": [["Sr", "2a", 0, 0, 0], ["Sr", "4i", 0.3334, 0, 0.6704], ["Ti", "4i", 0.3325, 0, 0.164], ["Mo", "2c", 0, 0, 0.5], ["O", "2b", 0, 0.5, 0], ["O", "4e", 0.25, 0.25, 0], ["O", "4i", 0.1739, 0, 0.3296], ["O", "8j", 0.0809, 0.2522, 0.6713]], "relaxed_in": "r²SCAN+U (U = 1.4 eV on Ti and 2.7 eV on Mo)", "starting_structure": "a calculated one from the Alexandria database"}, "values": {"is_altermagnet": false, "largest_spin_moment_within_a_sphere_μB": 1.0}, "ground_state": {"method": "r²SCAN+U", "program": "dft", "energy_above_hull_meV_per_atom": 7, "magnetic_order": "antiferromagnetic"}, "notes_on_the_results": {"notes": ["In the calculated order, spins are parallel out to 5.56 Å, and opposed in all of the Mo–Mo pairs at 5.58 Å and in all at 6.85 Å. The real crystal's pattern can be another.", "It isn't an altermagnet, since a translation takes one spin's atoms to the other's, which makes the two spins' bands the same at every k-point. None of the orders that were searched is one.", "The remaining notes are on the crystal's structure and ground state.", "The crystal's relaxation began in space group P-3m1 with 15 atoms in the primitive cell, and didn't keep that symmetry."]}}